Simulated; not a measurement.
{"formula": "NaBe2(BO3)F2", "space_group": "C2", "property": "barrier to an ion's migration", "of": {"ion": "Na", "charge": 1, "mechanism": "vacancy", "path": "the easiest"}, "method": {"name": "HSE06 in a supercell, on paths from nudged elastic bands in the learned potential PET-MAD", "program": "The DFT code, with UPET 0.3.1 and ASE 3.30 for the paths", "known_error": "In our tests on 21 barriers of charged defects in insulators, nearly all of them vacancies, HSE06 missed the measured one by 0.16 eV on average and was too low in 17, where r²SCAN missed by 0.13 eV."}, "notes": ["The barrier is the least energy, above the lowest form of one isolated vacancy, at which the hops that were found join into an endless path. The energy to make the vacancy, its binding to other defects, and zero-point motion are left out.", "The supercell has 72 atoms and repeats every 8.7 Å, with the crystal's lattice held. The vacancy is made by removing Na⁺, against a uniform background charge, so no polaron goes with it. The lattice is r²SCAN's, and HSE06's own could give another barrier. The potential has no notion of charge, so its own energies may be those of another charge.", "The potential's own figures and the size corrections come from structures that the learned potential PET-MAD relaxed and DFT didn't. The potential was trained on r²SCAN, and has no notion of charge.", "Each energy has its own size correction, for the strain between the defect and its periodic copies, which the potential finds in a cell of 288 atoms.", "HSE06 samples the supercell's whole zone with one special k-point.", "An element's sites are numbered in the order in which the structure lists them.", "The search follows a limited number of forms and hops, and can miss a lower path.", "Fixed settings of the search for hops, unless a run says otherwise: BFGS relaxes the defect's forms to 0.015 eV/Å or for 150 steps, whichever comes first. Each hop is first relaxed halfway along, in up to 5 of the roomiest ways past the atoms in between. Only hops that may bear on a barrier, and a few more, get a band, by one of those ways. Another way gets one only if its middle lies below that band's top, so a lower way can be missed. A band starts with 5 to 9 images between its ends, and has springs of 1 eV/Å² and the improved tangent. FIRE moves it to 0.3 eV/Å or for 25 steps, and then, with its top image climbing and looser limits for the others, to 0.04 eV/Å or for 80 steps. A band that passes a resting place is split there. A top image that hasn't settled is then moved on its own, by BFGS. A hop is given up if its ends relax to other places, if over 0.12 eV/Å is left on its top image, or if an atom jumps over 2.2 Å between images. In a larger cell BFGS relaxes each form and saddle to 0.01 eV/Å or for 110 steps, with a saddle kept from moving along its unstable mode, or along its band if none is found. It counts as lost there if its fastest atom's distance to one of its 4 nearest neighbours changes by over 0.3 Å. Any band still running 120 minutes into the search is stopped, and so is any relaxation at 180 minutes.", "Fixed settings of the denser bands in PET-MAD: up to 12 hops that still have no saddle, and may decide the easiest path or the barrier that was asked for, get such bands from two starts, and keep the lower. Those have 7 to 35 images between their ends, whatever number the run has set, and springs of 5 eV/Å². FIRE moves them whole for up to 250 steps, and only then do their top images climb, by BFGS. They are given up 220 minutes into the search, and in this potential the search's other two limits on time are 180 minutes longer than usual.", "Fixed settings of DFT's correction of a hop: it takes up to 10 quasi-Newton steps, which start from the potential's force constants and move no atom over 0.2 Å. They end once the next is predicted to change the energy by under 0.02 eV, or 0.06 after the last that is allowed, and that change is added. A saddle whose first forces reach 0.15 eV/Å (rms) is also tested by a step off it, if any step is left. HSE06 takes its own such steps after the semilocal functional's, from that one's geometry and force constants wherever it has settled the cell.", "The remaining notes are on the crystal's structure and ground state.", "The gap in r²SCAN is typically 20 to 30% too narrow, by our tests."], "caution": "Some of these results are doubtful; see the notes after them.", "structure": {"cell": {"a": 12.523, "b": 8.674, "c": 7.582, "beta": 113.76}, "sites": [["Na", "2a", 0, 0, 0], ["Na", "2a", 0, 0.3972, 0], ["Na", "2b", 0, 0.263, 0.5], ["Na", "2b", 0, 0.8555, 0.5], ["Be", "4c", 0.1805, 0.4866, 0.7985], ["Be", "4c", 0.188, 0.7652, 0.3004], ["Be", "4c", 0.2163, 0.0172, 0.8048], ["Be", "4c", 0.2237, 0.2348, 0.3047], ["B", "4c", 0.2104, 0.7539, 0.9749], ["B", "4c", 0.2258, 0.4958, 0.4844], ["O", "4c", 0.1993, 0.6751, 0.8118], ["O", "4c", 0.2048, 0.6739, 0.1268], ["O", "4c", 0.2205, 0.4139, 0.6354], ["O", "4c", 0.2244, 0.6529, 0.4859], ["O", "4c", 0.2328, 0.9099, 0.991], ["O", "4c", 0.2381, 0.4198, 0.3351], ["F", "4c", 0.0543, 0.4416, 0.7532], ["F", "4c", 0.0642, 0.8259, 0.247], ["F", "4c", 0.0888, 0.0594, 0.6938], ["F", "4c", 0.0963, 0.196, 0.1872]], "relaxed_in": "r²SCAN", "starting_structure": "a measured one from the Crystallography Open Database"}, "values": {"barrier_eV": 0.7, "path_crosses_the_crystal": "along c", "hops_calculated_in_DFT": [{"between": "Na4 and Na1", "length_Å": 3.99, "direction": "in the bc plane", "saddle_above_the_lowest_form_eV": 0.7}, {"between": "Na2 and Na3", "length_Å": 3.97, "direction": "in the bc plane", "saddle_above_the_lowest_form_eV": 0.78}], "energy_above_the_lowest_form_eV": {"Na4": 0.0, "Na2": 0.08}, "neighbours_of_the_moving_ion": {"at_the_limiting_saddle": "3 F at 2.06 to 2.25 Å, 1 more F at 2.42 Å and 1 O at 2.58 Å", "nearest_other_atom_there": "B at 2.72 Å", "nearest_F_there_had_they_not_moved": "1.69 to 2.21 Å", "nearest_F_when_it_is_on_its_lattice_site": "4 at 2.23 to 2.28 Å"}, "size_correction_in_the_barrier_eV": -0.15, "by_the_learned_potential_alone": {"barrier_eV": 0.73, "energies_along_the_limiting_hop_without_size_correction_eV": [0.0, 0.06, 0.19, 0.39, 0.66, 0.85, 0.88, 0.88, 0.78, 0.59, 0.5], "limiting_hop_bows_by_Å": 1.0}}, "ground_state": {"method": "r²SCAN", "program": "dft", "energy_above_hull_meV_per_atom": 6, "magnetic_order": "none"}, "notes_on_the_results": {"notes": ["In PET-MAD the perfect supercell is slightly unstable: relaxed from small random shifts, its atoms end up to 0.35 Å from their sites, and its energy falls by 0.6 meV per atom, or 0.05 eV in all. The hops are those of the distorted supercell, with one of each kind standing for the rest.", "As the potential relaxes it, without DFT, the vacancy is lowest at Na4. It is 0.07 eV higher at Na2, 0.33 eV higher at Na3 and 0.40 eV higher at Na1.", "For the other form, DFT's energy is that of a structure which the potential relaxed and DFT didn't, since DFT's forces on it were already small.", "For comparison, r²SCAN by the DFT code puts the limiting saddle 0.71 eV above the same form of the vacancy, with the same correction for the cell's size, where HSE06 has 0.70.", "On the vacancy as r²SCAN had relaxed it, HSE06 found forces of 0.10 eV/Å (rms), and took 1 step, which moved atoms by up to 0.05 Å. On the saddle as r²SCAN had relaxed it, HSE06 found forces of 0.10 eV/Å (rms), and took 1 step, which moved atoms by up to 0.04 Å.", "Of 10 candidate hops, the potential has a finished band for 9. With no correction for the cell's size, it has the limiting hop's top at 0.88 eV. The lowest hops that this calculation left to the potential are one from Na4 to Na3, of 3.53 Å along b, with its top at 0.69 eV; one from Na2 to Na1, of 3.45 Å along b, at 0.83 eV; one from Na4 to Na2, of 5.49 Å along ⟨011⟩, at 0.89 eV. Those with no finished band include one from Na2 to Na1, of 5.23 Å along b, whose roughly relaxed middle lies at 1.38 eV.", "HSE06's barrier was sought only for the easiest path. In the semilocal functional, the easiest path takes 0.71 eV, and joining hops into one network in all three directions takes 4.50 eV without a size correction, by a calculation that rests partly on structures which only the potential relaxed. The search tries no hop longer than 6.2 Å, and the 4.50 eV hop is nearly that long, so it may have missed a lower path.", "In the supercell the potential has 0.88 eV for the saddle that limits its own easiest path, and on the same structures, with no atom moved, a second potential, PET-OMat, has 0.95 eV."]}, "run_times": {"this_property": ["HSE06 single point, 8 runs: from 19 s to 58 s (both of those: 71 atoms, 1 k-point, charged cell) on 16 vCPUs (Intel Xeon), summing to 5.4 min.", "r²SCAN single point, 8 runs: from 12 s to 24 s (both of those: 71 atoms, 1 k-point, charged cell) on 4 vCPUs (Intel Xeon), summing to 2.3 min.", "The learned potential PET-MAD, relaxations and nudged elastic bands for a vacancy's hops, then single points of the smaller cell in PET-OMat (71 atoms, at least 9 paths, minima and saddles relaxed again with 287 atoms): 29 min on 16 vCPUs (Intel Xeon).", "The learned potential PET-MAD, finite-difference Hessian to precondition DFT's steps, 4 runs (71 atoms): 56 to 82 s each on 4 vCPUs (AMD EPYC), summing to 4.5 min.", "Together these used 9.6 vCPU-hours."]}}